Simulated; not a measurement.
{"fragment": "Al(CH3)3Cl", "formula": "AlC3H9Cl", "face": "IrAl(110)", "about": "Part of a network of reactions for the thermal atomic layer deposition of IrAl on itself. The slab was cut from the crystal at rev-vdW-DF2's lattice (a = 3.006 Å), and is 6.5 Å thick, with its lowest 50% of atoms held and Al and Ir outermost. In rev-vdW-DF2 it had the lowest surface energy, by only 1 to 3%, of 8 endings of 5 low-index faces that aren't polar, each in its smallest cell, at chemical potentials midway between those of the film's equilibria with its two neighbouring solids. In rev-vdW-DF2's tests of this slab with Cl, CO and an adatom, a finer k-mesh than the energies' moved an energy of adsorption by up to 0.04 eV (2.2%), a wider cell (where the site was the same) by 0.02 eV (1.0%), and more held layers by 0.08 eV (4.1%), where the percentages are of those energies' mean size.", "method": "Plane-wave PAW DFT. rev-vdW-DF2 made the structures and vibrations, from starts that learned potentials proposed, and r²SCAN+rVV10, optB88-vdW and RPBE are single points on those structures. optB88-vdW is close kin to rev-vdW-DF2, so their agreement shows little, and RPBE has no dispersion, so it binds large fragments too weakly. A star marks what is adsorbed. Each fragment is alone in its cell on a clean face, where a film that grows is crowded and rough. Energies are electronic, with no zero-point energy unless they say so. The slab is Al32Ir32, with its lowest 32 atoms held, in a cell of 1.02 nm² by 25 Å, with a dipole correction. Its k-mesh is 2×2 shifted for structures and 3×3 for energies, which are extrapolated from a Gaussian smearing of 0.2 eV. Each energy had a search for lower electronic states. rev-vdW-DF2's also tested for a magnet, and the other methods have spin only where it found one. Free molecules and solids were relaxed in rev-vdW-DF2 too, in cells and meshes of their own, and each method has one cutoff for them and the slab. Atoms count as bonded within 1.22 times the sum of their covalent radii plus 0.1 Å, and hollows of different stacking aren't told apart. Wavenumbers are with the slab held still, so by the reduced mass the stretch of a bond to one of its atoms is too low, by up to about half where that atom is much the lighter.", "search": "The learned potential PET-MAD relaxed 112 starts, which were made by docking it at random sites. It then tried 96 changes to the lowest. Another learned potential relaxed 144 more starts. DFT relaxed 3 of the proposed structures.", "known_errors": ["Against 9 binding energies of H, O and small molecules on Ru, Rh and Ir, derived from measurements, the mean absolute error was 0.33 eV (29% of the mean size) in rev-vdW-DF2, 0.49 (43%) in r²SCAN+rVV10, 0.33 (29%) in optB88-vdW and 0.29 (25%) in RPBE. In rev-vdW-DF2, all of them were too strong. RPBE's error is mostly that of NH₃ and two alkanes, which it binds too weakly or not at all. In rev-vdW-DF2, 7 differences between them of over 0.2 eV (0.61 on average) were 25% off, and 100% had the right sign. So rev-vdW-DF2 missed our pass mark (0.2 eV and 25%, with differences under 50% off and 85% right in sign). Trends between faces are barely tested. No measured case had a halogen, a precursor or a large ligand, or was on Mo or a compound.", "In all 26 whole reactions that were checked against tabulated enthalpies (of metal halides, carbonyls and RuO₄), all four methods put the way from the gaseous precursor to the film too far uphill, by a mean 1.6 to 1.9 eV a molecule (47% to 57% of the mean size). Their spread doesn't show this error, and how it's shared among the steps is unknown.", "A random 75 early fragments were searched again, about three times as hard and from another seed. In rev-vdW-DF2 that found a state over 0.1 eV lower (3% of a mean formation energy) in 6 of them, by at most 0.8 eV. The larger ones among them had had about 50 to 65 starts on PET-MAD, where later ones have 112."], "first_starts_that_became_something_else_on_PET-MAD": {"Al(CH3)2Cl* + CH3*": 43, "Al(CH3)2* + CH3* + Cl*": 20, "Al(CH3)3* + Cl*": 10, "Al(CH3)Cl* + 2 CH3*": 1}, "formation_energy_eV": {"reaction": "Al(solid) + 3 CH4(g) + HCl(g) → Al(CH3)3Cl* + 2 H2(g)", "rev-vdW-DF2": -0.34, "r²SCAN+rVV10": -0.54, "optB88-vdW": -0.51, "RPBE": 1.32, "range": "1.86 eV, 275% of their mean size (0.20 eV without RPBE)", "signs": "differ, but only by RPBE's"}, "in_rev-vdW-DF2": {"bonded": "Al to 2 Al and 1 Ir; C to 1 Al and 1 Ir; Cl to 1 Ir", "bonds_to_the_slab_Å": {"Al1–Ir(s)": [2.69], "Al1–Al(s)": [3.02, 3.09], "C6–Ir(s)": [2.24], "C6–Al(s)": [2.47], "Cl14–Ir(s)": [2.47]}, "own_bonds_Å": {"Al1–C2": 1.97, "Al1–C6": 2.52, "Al1–C10": 2.0, "Al1–Cl14": 2.42}, "bader_charge_e": -0.31, "bader_charges_e": {"Al1": 2.19, "C2": -0.69, "C6": -0.38, "C10": -0.71, "Cl14": -0.65}, "work_function_eV": {"clean": 5.22, "with_it": 5.07}, "d_band_centre_of_the_bonded_atoms_when_clean_eV": -1.69, "largest_move_of_a_slab_atom_Å": 0.27, "wavenumbers_cm-1": "49 60 76 106 129 137 141 149 175 199 218 234 252 275 285 392 538 586 644 654 683 691 749 813 1176 1181 1291 1383 1394 1400 1405 1408 1449 2730 2890 2901 2918 2972 2984 2990 2992 2998", "poses_and_their_eV_above_it_on_the_structures_mesh": [["Al to 2 Al and 1 Ir; C to 1 Al and 1 Ir; Cl to 1 Ir", 0.0], ["C to 1 Ir; Cl to 1 Ir", 0.14]], "structure_Å": "Al1 0.00 0.00 2.39; C2 1.25 0.91 3.61; H3 0.72 1.70 4.18; H4 1.69 0.22 4.35; H5 2.08 1.40 3.07; C6 1.82 -1.66 1.87; H7 2.53 -0.99 2.37; H8 1.01 -1.93 2.57; H9 2.40 -2.61 1.84; C10 -1.37 -1.28 3.07; H11 -1.41 -1.14 4.16; H12 -2.39 -1.07 2.69; H13 -1.16 -2.34 2.87; Cl14 -1.54 1.86 2.12; Al(s) -1.54 -0.75 -0.09; Al(s) 0.32 1.80 -0.10; Ir(s) 1.03 -0.71 0.00; Al(s) 1.98 -3.16 -0.09; Ir(s) -2.37 1.83 -0.20"}, "run_times": ["a search for a fragment's poses with the learned potential PET-MAD (78 atoms): 558 s on 16 vCPUs (AMD EPYC).", "relaxations with a learned potential, and not DFT (78 atoms): 26 s on one shared H100.", "rev-vdW-DF2 relaxation of a slab, 4 runs (64 to 78 atoms): 18 to 209 s each on 16 vCPUs (AMD EPYC, Intel Xeon).", "rev-vdW-DF2 single point on a slab, with a search for lower electronic states, 3 runs (64 to 78 atoms): 13 to 249 s each on 16 vCPUs (AMD EPYC).", "r²SCAN+rVV10 single point on a slab, with a search for lower electronic states, 2 runs (64 to 78 atoms): 79 to 349 s each on 16 vCPUs (AMD EPYC, Intel Xeon).", "optB88-vdW single point on a slab, with a search for lower electronic states, 2 runs (64 to 78 atoms): 30 to 39 s each on 16 vCPUs (AMD EPYC).", "RPBE single point on a slab, with a search for lower electronic states, 2 runs (64 to 78 atoms): 19 to 37 s each on 16 vCPUs (AMD EPYC).", "rev-vdW-DF2 force constants of an adsorbate by finite differences in the DFT code, 3 runs (78 atoms): 309 to 316 s each on 16 vCPUs (AMD EPYC)."]}